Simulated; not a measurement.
{"formula": "CoAl2", "space_group": "P4/mmm", "property": "relaxed structure and formation energy", "method": {"name": "r²SCAN", "program": "dft", "known_error": "On alloys and other crystals with few anions or none in our tests, it missed measured formation enthalpies by 0.05 eV per atom and volumes by 1.5% on average. Its competing phases and elements may have used any of our builds. Put on one zero, their energies agreed within 0.13 meV per atom in nine of ten, but about one magnetic run in fifty ended in another state."}, "notes": ["The hull is built from a list of measured and predicted phases of these elements, in the same method. Most of those were relaxed by a learned potential and then loosely by DFT, which in a few left the potential's cell as it was.", "In our tests the cohesive energies of 22 transition metals missed by 0.4 eV per atom on average, and a compound carries its elements' errors in proportion.", "The states at the Fermi level are averaged over about 0.1 eV.", "The formation energy is relative to ferromagnetic fcc Co (lower in r²SCAN than its usual form) and fcc Al.", "r²SCAN puts the magnetic metals Cr, Fe and Co too low in energy beside many of their compounds, so one that has been made can seem unstable, most of all where that element is among its competing phases. In our tests, the formation energies of CoSb, Co₂P, Zr₂Co, HfCo₂, FeGe, FeSi and Cr₃Si lay about 0.1 to 0.2 eV per atom above measured ones, but those of Pt's alloys with Cr or Fe (CrPt₃, FePt, FePt₃ and Fe₃Pt) lay about as far below."], "caution": "Some of these results are doubtful; see the notes after them.", "structure": {"cell": {"a": 4.086, "c": 2.627}, "sites": [["Co", "1a", 0, 0, 0], ["Al", "2e", 0, 0.5, 0.5]], "relaxed_in": "r²SCAN", "before_relaxation": {"source": "a calculated one from the Alexandria database", "space_group": "I4/mcm", "cell": {"a": 5.798, "c": 5.282}, "sites": [["Co", "4a", 0, 0, 0.25], ["Al", "8h", 0.2264, 0.7264, 0]]}}, "values": {"formation_energy_eV_per_atom": -0.358, "energy_above_hull_meV_per_atom": 79, "cohesive_energy_eV_per_atom": 4.33, "band_gap_eV": 0.0, "states_at_fermi_level_per_eV_per_atom": 0.45, "unenhanced_sommerfeld_coefficient_mJ_per_K2_per_mol_of_atoms": 1.05, "density_g_per_cm3": 4.27, "volume_Å3_per_atom": 14.62, "magnetic_order": "none", "dimensions_of_bonding": 3, "is_polar": false, "nearest_neighbours_Å": {"Co–Al": 2.43}, "neighbours": {"Co": "8 Al at 2.43 Å and 2 Co at 2.63 Å", "Al": "4 Co at 2.43 Å and 6 Al (2 at 2.63 and 4 at 2.89 Å)"}, "lowest_mixture_of_other_formulas": [{"formula": "Co2Al5", "space_group": "P6_3/mmc", "share_of_atoms": 0.778, "formation_energy_eV_per_atom": -0.408, "structure_is_from": "the Materials Project"}, {"formula": "CoAl", "space_group": "Pm-3m", "share_of_atoms": 0.222, "formation_energy_eV_per_atom": -0.537, "structure_is_from": "the Materials Project"}], "energy_above_that_mixture_meV_per_atom": 79}, "notes_on_the_results": {"notes": ["DFT reaches this structure both by itself and after a learned potential has taken the relaxation's first steps. No distortion of lower symmetry was looked for, except any that an order of spins or orbitals brings, so the crystal may be unstable against one.", "The crystal's relaxation began in space group I4/mcm with 6 atoms in the primitive cell, and ended within 0.03 Å of the higher symmetry of space group P4/mmm.", "Another structure of this formula, one from Alexandria in space group Fd-3m, lies 34 meV per atom below the crystal. That structure has a formation energy of −0.391 eV per atom and 13.0 Å³ per atom, and is listed with 24 atoms in its primitive cell. On its own mesh of k-points, that structure's gap is zero in r²SCAN.", "No lower state came from starting with parallel or opposed spins."]}, "run_times": {"relaxation_and_ground_state": ["The learned potential PET-OMat, first guess at the structure, which DFT may not use (6 atoms): 11 s on 4 vCPUs (AMD EPYC).", "r²SCAN single point, 23 runs: from 3 s (3 atoms, 686 k-points, light settings) to 11 s (12 atoms, 180 k-points, spin-polarised, light settings) on 4 vCPUs (Intel Xeon), summing to 2.5 min.", "r²SCAN single point (12 atoms, 180 k-points, spin-polarised, light settings): 9 s on 16 vCPUs (Intel Xeon).", "r²SCAN relaxation, 3 runs: from 10 s (3 atoms, 4,608 k-points, 5 steps) to 21 s (6 atoms, 8×8×8 k-mesh, spin-polarised, 7 steps) on 16 vCPUs (Intel Xeon), summing to 44 s.", "r²SCAN relaxation, 3 runs: from 7 s (3 atoms, 882 k-points, 4 steps) to 16 s (6 atoms, 192 k-points, spin-polarised, 5 steps) on 4 vCPUs (Intel Xeon), summing to 34 s.", "r²SCAN single point with band energies (3 atoms, 980 k-points, bands at 418 k-points): 7 s on 4 vCPUs (Intel Xeon).", "Together these used 28 vCPU-minutes."]}}